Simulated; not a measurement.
{"formula": "Ba2Au3Ga4Si", "space_group": "P-4m2", "property": "orbital make-up of the electronic states", "method": {"name": "r²SCAN, with Löwdin's projections of the states", "program": "our DFT code", "known_error": "In our tests on 61 crystals, our DFT code and VASP agreed within 0.05 eV on a centre and 1 point on a share nine times in ten, but another choice of orbitals often changes a share by 10 to 60% of itself, and typically moves a centre by 0.1 eV, or by 0.3 for an early metal's d and 0.7 for a metal's p."}, "notes": ["Our DFT code projects the states on free atoms' orbitals, made orthogonal by Löwdin's method, and our own script averages over energy, so counts and shares are approximate.", "A shell's centre is the mean energy of the middle 80% of its filled states, over all its element's atoms, and its marks are the means around their 10% and 90% points. Its count includes its share of the bonds, so a formally empty shell has one too.", "Energies are from the Fermi level, and states are counted down to −12 eV, or −17 for Ba 5p, Ga 4s, Ga 4p and Si 3p. A shell may have gaps between its marks, so its centre is a mean and needn't be a level. Weight in a distant band can pull a mark far out, and the centre too.", "Densities of states are of both spins, and are converged to about 5%, except beside narrow peaks and in dips. Those at the Fermi level are averaged over about 0.1 eV, so beside a steep edge they take in its tail.", "The rest of the states lies in shells that aren't named, such as most elements' outer s, or in no orbital, as between the atoms. Most metals' empty p shells aren't projected on, so their neighbours' counts and shares take in part of that weight.", "The empty d shell of Ba is projected on for the shares, and not for the counts.", "The d shell of Ba is wide enough to take in part of the neighbours' states, so its weight at the Fermi level can be too high.", "These states are calculated without spin–orbit coupling, which would split Au 5d and Ba 5p."], "structure": {"cell": {"a": 4.583, "c": 10.701}, "sites": [["Ba", "2g", 0, 0.5, 0.2482], ["Au", "1a", 0, 0, 0], ["Au", "2g", 0, 0.5, 0.6252], ["Ga", "1c", 0.5, 0.5, 0.5], ["Ga", "1d", 0, 0, 0.5], ["Ga", "2g", 0, 0.5, 0.8734], ["Si", "1b", 0.5, 0.5, 0]], "relaxed_in": "r²SCAN", "starting_structure": "a calculated one from the Alexandria database"}, "values": {"filled_shells": {"Ba 5p": {"electrons_per_atom": 6.0, "centre_eV": -13.44, "lower_mark_eV": -13.6, "upper_mark_eV": -12.2}, "Au 5d": {"electrons_per_atom": 9.6, "centre_eV": -4.93, "lower_mark_eV": -5.9, "upper_mark_eV": -3.8}, "Ga 4s": {"electrons_per_atom": 1.4, "centre_eV": -6.09, "lower_mark_eV": -9.0, "upper_mark_eV": -1.6}, "Ga 4p": {"electrons_per_atom": 2.4, "centre_eV": -3.01, "lower_mark_eV": -8.1, "upper_mark_eV": -0.3}, "Si 3p": {"electrons_per_atom": 2.9, "centre_eV": -3.2, "lower_mark_eV": -7.8, "upper_mark_eV": -0.7}}, "states_at_the_fermi_level_per_eV_per_atom": 0.51, "mean_states_per_eV_per_atom_in_ranges_from_the_fermi_level": {"−1.5 to 0 eV": 0.43, "−0.3 to 0 eV": 0.54, "0 to 0.3 eV": 0.42, "0 to 1.5 eV": 0.34}, "shares_at_the_fermi_level_percent": {"Ga 4p": 43, "Ba 5d": 24, "Si 3p": 8, "Ga 4s": 7, "Au 5d": 6, "the rest": 12}, "states_at_the_fermi_level_per_eV_per_atom_of_its_element": {"Ba 5d": 0.6, "Au 5d": 0.11, "Ga 4s": 0.088, "Ga 4p": 0.55, "Si 3p": 0.43}}, "ground_state": {"method": "r²SCAN", "program": "our DFT code", "energy_above_hull_meV_per_atom": 38, "magnetic_order": "none"}, "notes_on_the_results": {"notes": ["Within 1.5 eV of the Fermi level the density of states, per eV and atom and averaged over about 0.1 eV, is highest (0.55) at −0.05 eV. Within 1.5 eV of the Fermi level it is lowest (0.24) at +1.20 eV."]}, "run_times": {"this_property": ["Our DFT code, r²SCAN single point with density of states, 2 runs (10 atoms, 256 k-points, 1,176-point k-mesh for the density of states): 36 to 37 s each on 16 vCPUs (AMD EPYC).", "Of these, the runs added for the analysis of the shells (methods run: r²SCAN) used 9.9 vCPU-minutes.", "Of these, the runs added for the analysis of the Fermi level (methods run: r²SCAN) used 9.6 vCPU-minutes.", "A calculation may also rest on runs that weren't added for it."]}}